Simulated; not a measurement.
{"title": "A matched pair for the selective deposition of HfO₂: HfCl₄, with PhSH as the inhibitor, on Cu(111) and on SiO₂", "precursor": "HfCl₄ [hafnium tetrachloride]", "inhibitor": "PhSH [benzenethiol]", "co-reactant": "H₂O [water]", "series": ["Selective deposition: HfCl₄ [hafnium tetrachloride], after each inhibitor, on two surfaces. The first is bare Cu(111), and the second is amorphous SiO₂ with 4.1 OH per nm²"], "method": "Plane-wave PAW DFT, on periodic slabs. Learned potentials quenched any glass and proposed the poses and paths, and r²SCAN+rVV10 refined the lowest, so it gives the structures, bond lengths and charges. The other functionals' energies are single points on those structures, with hybrids only where the slab has a gap. A lower pose or path may exist, and only a few sorts of first reaction were searched. On a layer those were up to three sorts at what is left of the surface, and one attack on the inhibitor.", "known_errors": "Such calculations failed our test of whether they predict a measured selectivity. A kinetic rule, which we fixed beforehand, turned their energies into a call of growth on one surface, on the other, or with no selectivity. It was right for 22 of 50 published cases (44%), where always saying “no selectivity” is right for 25. Of the 25 selective cases it got 6 and had 3 backwards, and it called 9 of the other 25 selective. Where all the functionals agreed it was right for 19 of 38. On 24 further cases it got 11, as does that same guess. This tests the slabs, the energies and that rule together, and says nothing of any one energy's accuracy. The simpler comparisons of rates that are given here weren't tested themselves, and neither they nor the methods' agreement should be read as a forecast of whether or where a film grows. Each surface is one small, ideal patch, which is taken to stay as it is. A rate is that of the most reactive site that was found, however scarce, so a face with few such sites can seem as reactive as one with many. Steps, grain boundaries, dirt, later reactions, the precursor's decomposition in the gas and the growth of nuclei are left out, so a ratio of first steps' rates isn't a film's selectivity. This method's transition states missed our check against measurements: r²SCAN+rVV10 put 18 of 19, mostly of small molecules on silicon and metals, lower against the gas than experiments do, and was off by 0.38 eV on average (76% of their mean size, or 3.7 decades in a rate at 250 °C), and rev-vdW-DF2 by 0.30 eV (59%). A second check judged r²SCAN+rVV10's mean errors by pass marks that we fixed beforehand. Its measurements are mostly of small molecules, and its desorptions mostly of weakly bound ones, near 200 K. The 55 free-energy barriers to desorption from metals were 22% off, mostly too high, which passes, but is no better than guessing one value for all (rev-vdW-DF2 was 30% off, mostly too low, and misses). Without Au and Ag r²SCAN+rVV10's error is 32%, which would miss. The 31 on bare oxides and graphite were 18% off, which passes (rev-vdW-DF2 was 29% off, and misses). The 20 prefactors of desorption were 1.5 decades off, mostly too high, which only just passes, but is no better than guessing one value for all. The 16 free-energy barriers to a first reaction on metals were 26% off, mostly too low, which misses (rev-vdW-DF2 was 26% off, mostly too low, and misses). The 14 free-energy barriers to a layer's decomposition on metals were 51% off, mostly too high, which misses, and is no better than guessing one value for all (rev-vdW-DF2 was 50% off, and misses). The worst was four times too high, in a perfect layer that left its fragments no free site, and 3 more layers gave no value. The 10 chances that a precursor reacts at a collision were 4.2 decades off, too high in 8, which misses, and is no better than guessing one value for all (rev-vdW-DF2 was 4.0 decades off, too high in 8, and misses). About half of those references are our estimates from the dose that saturates a face, whereas the calculation is for its best site. The 12 chances that H₂ or CH₄ reacts at a collision with a metal were 1.6 decades off, too high in 12, which passes (rev-vdW-DF2 was 1.0 decades off, too high in 10, and passes). The 43 full layers' densities were 27% off, which misses. On metals the outcome was right for 42 of 43 molecules that react on heating, and 18 of 27 that leave whole, which misses. Another 5 of its slowest cases hadn't ended. No rate was checked for a precursor of Mo, Ru or Hf, on a native oxide, or for any precursor on a layer. The SiO₂ slab isn't in its lowest form. The values here count from the slab as it was prepared, unless they say otherwise.", "definitions": "Energies are electronic ones, in eV, with no zero-point term. A binding energy, a top and a reaction energy count from the surface and the molecule apart, and are negative where they lie lower. A reaction's top is its highest saddle, or what stands in for one, and its products may lie higher still. Its barrier is that top above the whole molecule's bound state, as it's given. No barrier was searched between that state and the gas or a path's start, so the desorption barrier is taken as the binding's size. A reaction's values are those of the site where its path was followed, and its product may lie lower at another. A table of the fastest reaction's rates takes each method's own fastest at each temperature. But on a layer each reaction's way in from the gas was followed too, and gives the top where it's the harder step. A layer's loss counts from the intact layer, with any co-reactant apart. It's that of one of the better-held molecules, so a weaker one may go sooner, and the last ones later. A method that has no value for it is given r²SCAN+rVV10's in the fates. Those and the uptakes are a freshly dosed layer's, before any co-reactant. A star marks what is bound to the surface, and ·H a molecule or ligand that has taken up a hydrogen.", "rates": {"about": "Rates are by transition-state theory, from each named method's energies on r²SCAN+rVV10's structures, with a value for each temperature. The spread is the range of the methods' logarithms. rev-vdW-DF2 and optB88-vdW are close kin, so their agreement shows little. Gases are ideal, with their translation, rigid rotation, symmetry number and spin. Calculated vibrations are r²SCAN+rVV10's harmonic ones, of the whole molecule and of the surface's light atoms that it engages. A small imaginary one counts as real, and any under 50 cm⁻¹ is raised to that. Estimated vibrations come from a rule of ours, which turns a gas's rigid motions into soft vibrations and is fitted to calculated ones, so their prefactors are only typical ones. On 919 calculated states, most of them outside that fit, it misses the free energy's thermal part by 12% on average (about 13-fold in a rate at 280 °C), and by far more with bulky ligands, so it's shifted to match a like calculated state where there is one. Every site is taken to cover 0.2 nm², to match the calculated one, to ignore its neighbours and to trap each molecule that strikes it while it's empty. Desorption follows from that by detailed balance. “At once” marks a constant over kT/h, about 10¹³ s⁻¹, where this theory fails and no spread is given. A reaction's rate is how fast an unreacted site is converted for good, if that were its only reaction. A product can fall back until its by-product leaves, or until a further step uses it up, which is assumed to take a second. Only the time that a site spends unreacted is counted, so a rate can exceed that step's. A layer's group that leaves as a molecule counts as lost only once it's in the gas. An H atom that splits off an arriving molecule on a metal is assumed not to return. The rate includes the wait for a molecule, so it can't exceed the collisions, and methods that all reach that limit may still differ on the barrier. Tunnelling, other conformers and a weakly bound molecule's free gliding are left out, so the spread isn't the whole error. These are single steps on an ideal face, and not rates of growth.", "celsius": [150, 250, 350], "pressures_Pa": {"precursor": 10, "inhibitor": 100, "co-reactant": 100}}, "surfaces": {"Cu(111)": {"is": "bare Cu(111)", "work_function_eV": {"r²SCAN+rVV10": 4.93}}, "SiO₂": {"is": "amorphous SiO₂ with 4.1 OH per nm²", "note": "This is one patch of 1.5 nm² of one glass, whose sites differ from each other and from other patches'. It has strained small rings, and hollows about 5 Å deep.", "slab's_band_edges_from_the_vacuum_eV": {"r²SCAN+rVV10": {"highest_filled": -8.15, "lowest_empty": -1.93}, "HSE06-D3(BJ)": {"highest_filled": -9.09, "lowest_empty": -1.75}}}}, "precursor_on_the_clean_surfaces": {"Cu(111)": {"cell": "0.88 nm², 64 atoms before the gas, 4×4 k-points and 510 eV", "whole_molecule": {"held_by": "4 bonds between its Hf and the face's Cu and 3 bonds between its Cl and the face's Cu", "shortest_distances_Å": {"its Hf to the face's Cu": 2.51, "its Cl to the face's Cu": 2.43}, "its_most_stretched_bond": "Hf–Cl, by 8%", "bader_charge_of_the_bound_molecule_e": -0.3, "binding_energy_eV": {"r²SCAN+rVV10": -1.24, "rev-vdW-DF2": -0.72, "optB88-vdW": -0.78, "spread": "0.52 eV (42%)"}, "vibrations": "calculated", "desorption": {"log10_prefactor_per_second_at_250_C": 16.5, "log10_rate_constant_per_second": {"r²SCAN+rVV10": [3.0, 5.6, 7.4], "rev-vdW-DF2": [9.2, 10.6, 11.6], "optB88-vdW": [8.5, 10.1, 11.1], "spread": [6.2, 5.0, 4.2]}}}, "fastest_reaction_by_r²SCAN+rVV10_at_250_C": {"equation": "HfCl₄ → HfCl₃* + Cl*", "doubts": ["Some of these results are doubtful; see the notes after them."], "sort": "scission of its Hf–Cl bond", "lengths_at_its_top_Å": {"Hf–Cl, parting": 2.95}, "bader_charge_of_the_gas's_atoms_at_its_end_e": -0.21, "reaction_energy_eV": {"r²SCAN+rVV10": -1.19, "rev-vdW-DF2": -0.71, "optB88-vdW": -0.77, "spread": "0.48 eV (40%)"}, "vibrations": "calculated", "log10_prefactor_per_second_at_250_C": 12.8, "notes_on_the_results": {"doubts": ["By r²SCAN+rVV10 at 250 °C its product mostly falls back, so its rate rests on the assumed further step, and would be higher if that is quicker, as when its parts move apart on the metal or one of them desorbs."]}}}, "SiO₂": {"cell": "1.45 nm², 101 atoms before the gas, 1×1 k-points and 540 eV", "whole_molecule": {"held_by": "2 bonds between its Hf and the face's O and 2 hydrogen bonds between its Cl and the face's H", "shortest_distances_Å": {"its Hf to the face's O": 2.32, "its Cl to the face's H": 2.36}, "its_most_stretched_bond": "Hf–Cl, by 6%", "bader_charge_of_the_bound_molecule_e": -0.04, "binding_energy_eV": {"r²SCAN+rVV10": -1.32, "rev-vdW-DF2": -1.03, "optB88-vdW": -1.28, "HSE06-D3(BJ)": -1.36, "ωB97M-V": -1.44, "spread": "0.41 eV (31%)"}, "vibrations": "calculated", "desorption": {"log10_prefactor_per_second_at_250_C": 17.4, "log10_rate_constant_per_second": {"r²SCAN+rVV10": [3.0, 5.7, 7.6], "rev-vdW-DF2": [6.4, 8.5, 9.9], "optB88-vdW": [3.5, 6.2, 8.0], "HSE06-D3(BJ)": [2.5, 5.4, 7.3], "ωB97M-V": [1.6, 4.6, 6.7], "spread": [4.8, 3.9, 3.2]}}}, "fastest_reaction_by_r²SCAN+rVV10_at_250_C": {"equation": "O–H* + HfCl₄ → O–HfCl₃* + HCl", "sort": "exchange of its Cl with the face's O–H", "lengths_at_its_top_Å": {"O–H, parting": 1.39, "H–Cl, forming": 1.43, "Hf–O, forming": 2.1}, "reaction_energy_with_the_by_product_in_the_gas_eV": {"r²SCAN+rVV10": -0.56, "rev-vdW-DF2": -0.43, "optB88-vdW": -0.59, "HSE06-D3(BJ)": -0.66, "ωB97M-V": -0.67, "spread": "0.24 eV (43%)"}, "desorption_barrier_of_the_by_product_eV": {"r²SCAN+rVV10": 0.5, "rev-vdW-DF2": 0.4, "optB88-vdW": 0.49, "HSE06-D3(BJ)": 0.43, "ωB97M-V": 0.49, "spread": "0.10 eV (20%)"}, "vibrations": "calculated", "log10_prefactor_per_second_at_250_C": 12.5}}}, "inhibitor_on_the_clean_surfaces": {"Cu(111)": {"cell": "0.88 nm², 64 atoms before the gas, 4×4 k-points and 510 eV", "whole_molecule": {"held_by": "1 bond between its S and the face's Cu", "shortest_distances_Å": {"its S to the face's Cu": 2.39}, "bader_charge_of_the_bound_molecule_e": 0.06, "binding_energy_eV": {"r²SCAN+rVV10": -1.17, "rev-vdW-DF2": -0.87, "optB88-vdW": -0.97, "spread": "0.30 eV (26%)"}, "vibrations": "calculated", "desorption": {"log10_prefactor_per_second_at_250_C": 17.1, "log10_rate_constant_per_second": {"r²SCAN+rVV10": [4.4, 6.8, 8.5], "rev-vdW-DF2": [7.9, 9.7, 10.9], "optB88-vdW": [6.7, 8.7, 10.1], "spread": [3.5, 2.9, 2.4]}}}, "fastest_reaction_by_r²SCAN+rVV10_at_250_C": {"equation": "PhSH → SPh* + H*, by S–H scission", "sort": "scission of its S–H bond", "lengths_at_its_top_Å": {"S–H, parting": 1.7}, "bader_charge_of_the_gas's_atoms_at_its_end_e": -0.71, "vibrations": "calculated", "log10_prefactor_per_second_at_250_C": 12.9}, "other_reactions": [{"equation": "PhSH → SH* + C₆H₅*", "notes_on_the_results": {"doubts": ["At 250 °C its product mostly falls back."]}}]}, "SiO₂": {"cell": "1.45 nm², 101 atoms before the gas, 1×1 k-points and 540 eV", "whole_molecule": {"held_by": "1 hydrogen bond between its S and the face's H and 1 hydrogen bond between its H and the face's O", "shortest_distances_Å": {"its S to the face's H": 2.16, "its H to the face's O": 2.23}, "bader_charge_of_the_bound_molecule_e": 0.07, "binding_energy_eV": {"r²SCAN+rVV10": -0.94, "rev-vdW-DF2": -0.9, "optB88-vdW": -1.17, "HSE06-D3(BJ)": -1.11, "ωB97M-V": -0.98, "spread": "0.27 eV (29%)"}, "vibrations": "calculated", "desorption": {"log10_prefactor_per_second_at_250_C": 17.4, "log10_rate_constant_per_second": {"r²SCAN+rVV10": [7.6, 9.5, 10.7], "rev-vdW-DF2": [8.1, 9.9, 11.1], "optB88-vdW": [4.9, 7.3, 8.9], "HSE06-D3(BJ)": [5.6, 7.9, 9.4], "ωB97M-V": [7.1, 9.1, 10.4], "spread": [3.2, 2.6, 2.2]}}}, "fastest_reaction_by_r²SCAN+rVV10_at_250_C": {"equation": "OH* + PhSH → SPh* + H₂O", "sort": "condensation of its S–H with the face's O–H group", "lengths_at_its_top_Å": {"S–H, parting": 1.93, "Si–O, parting": 1.78, "H–O, forming": 1.03, "Si–S, forming": 2.59}, "reaction_energy_with_the_by_product_in_the_gas_eV": {"r²SCAN+rVV10": 0.26, "rev-vdW-DF2": 0.22, "optB88-vdW": 0.11, "HSE06-D3(BJ)": 0.05, "ωB97M-V": 0.19, "spread": "0.21 eV (81%)"}, "desorption_barrier_of_the_by_product_eV": {"r²SCAN+rVV10": 0.32, "rev-vdW-DF2": 0.23, "optB88-vdW": 0.28, "HSE06-D3(BJ)": 0.21, "ωB97M-V": 0.27, "spread": "0.11 eV (34%)"}, "vibrations": "calculated", "log10_prefactor_per_second_at_250_C": 11.1}, "other_reactions": [{"equation": "PhSH → SPh* + H*, by S–H scission, opening one of the face's Si–O bonds", "notes_on_the_results": {"doubts": ["At 250 °C its product mostly falls back."]}}]}}, "inhibitor_layers": {"Cu(111)": {"form": "a layer of C₆H₅S from PhSH, held by S–Cu bonds (PhSH → C₆H₅S* + ½ H₂)", "molecules_in_the_cell": 8, "molecules_per_nm2": 5.4, "height_Å": 6.9, "bonds_to_the_face": {"S–Cu": {"for_each_molecule": 3.0, "mean_Å": 2.31}}, "share_of_the_face_hidden_from_above": 1.0, "widest_opening_from_above_Å": 0.1, "widest_opening_with_one_missing_Å": 1.7, "energy_of_adding_the_first_eV": {"r²SCAN+rVV10": -1.88, "rev-vdW-DF2": -1.42, "optB88-vdW": -1.44, "spread": "0.46 eV (24%)"}, "loss_by_heat": {"equation": "2 C₆H₅S* → (C₆H₅S)₂", "doubts": ["Some of these results are doubtful; see the notes after them."], "reaction_energy_with_the_by_product_in_the_gas_eV": {"r²SCAN+rVV10": 2.64, "rev-vdW-DF2": 1.85, "optB88-vdW": 2.14, "spread": "0.79 eV (30%)"}, "vibrations": "calculated and estimated", "log10_rate_per_molecule_per_second": {"r²SCAN+rVV10": [-10.6, -6.0, -2.8], "rev-vdW-DF2": [-6.1, -2.4, 0.2], "optB88-vdW": [-5.7, -2.0, 0.5], "spread": [4.9, 4.0, 3.3]}, "notes_on_the_results": {"doubts": ["A constrained structure stands in for its transition state, so its rate is rough.", "The layer is crowded, in that its weakest molecule gains 0.5 eV less than a lone one in r²SCAN+rVV10. Any one molecule's loss can relieve that, so a fast loss may only thin the layer."]}}, "loss_by_H₂O": {"equation": "C₆H₅S* + H₂O → PhSH + OH*", "doubts": ["Some of these results are doubtful; see the notes after them."], "reaction_energy_with_the_by_product_in_the_gas_eV": {"r²SCAN+rVV10": 0.98, "rev-vdW-DF2": 0.82, "optB88-vdW": 0.92, "spread": "0.16 eV (16%)"}, "vibrations": "calculated", "log10_rate_per_molecule_per_second": {"r²SCAN+rVV10": [-4.8, -3.4, -2.5], "rev-vdW-DF2": [-5.8, -4.2, -3.1], "optB88-vdW": [-4.9, -3.5, -2.5], "spread": [1.0, 0.8, 0.6]}, "notes_on_the_results": {"doubts": ["This is of H₂O's binding. The face has rearranged under the bound molecule, in that 3 of its Cu–S bonds parted. The binding includes that, and no barrier to it was searched for.", "The layer is crowded, in that its weakest molecule gains 0.5 eV less than a lone one in r²SCAN+rVV10. Any one molecule's loss can relieve that, so a fast loss may only thin the layer."]}}}, "SiO₂": {"no_layer": "No layer was built, since by r²SCAN+rVV10 the whole molecule leaves within a second even at 100 °C, and no reaction that was found would leave a lasting product within an hour at 1 kPa and up to 400 °C."}}, "precursor_on_a_full_layer": {"Cu(111)": {"cell": "1.48 nm², with 204 atoms in the slab and its layer, 2×2 k-points and a cutoff of 510 eV", "not_searched": ["The products of scission of its Hf–Cl bond didn't keep their bonds as DFT relaxed them."], "whole_molecule": {"held_by": "no bond or hydrogen bond, going by distances", "shortest_distances_Å": {"its Hf to an inhibitor's H": 3.36}, "height_of_its_Hf_above_the_undisturbed_layer's_highest_heavy_atom_Å": 3.6, "bader_charge_of_the_bound_molecule_e": 0.0, "binding_energy_eV": {"r²SCAN+rVV10": -0.34, "rev-vdW-DF2": -0.33, "optB88-vdW": -0.49, "spread": "0.16 eV (47%)"}, "vibrations": "estimated", "desorption": {"log10_rate_constant_per_second": {"r²SCAN+rVV10": ["at once", "at once", "at once"], "rev-vdW-DF2": ["at once", "at once", "at once"], "optB88-vdW": [12.0, 12.9, "at once"]}}}}}, "precursor_on_a_layer_with_one_molecule_missing": {"Cu(111)": {"cell": "1.48 nm², with 192 atoms in the slab and its layer, 2×2 k-points and a cutoff of 510 eV", "not_searched": ["The products of scission of its Hf–Cl bond didn't keep their bonds as DFT relaxed them."], "whole_molecule": {"held_by": "no bond or hydrogen bond, going by distances", "shortest_distances_Å": {"its Hf to an inhibitor's H": 3.01}, "height_of_its_Hf_above_the_undisturbed_layer's_highest_heavy_atom_Å": 3.4, "bader_charge_of_the_bound_molecule_e": -0.01, "binding_energy_eV": {"r²SCAN+rVV10": -0.34, "rev-vdW-DF2": -0.29, "optB88-vdW": -0.45, "spread": "0.16 eV (47%)"}, "vibrations": "estimated", "desorption": {"log10_rate_constant_per_second": {"r²SCAN+rVV10": ["at once", "at once", "at once"], "rev-vdW-DF2": ["at once", "at once", "at once"], "optB88-vdW": [12.4, "at once", "at once"]}}}}}, "comparison": {"about": "These are calculated steps on ideal slabs, and no forecast of whether or where a film grows, even where the methods agree. A rule that we built on such steps called 22 of 50 published cases of selective deposition rightly (44%), where always saying “no selectivity” gets 25. What follows comes from the same states as the rates above. The precursor's uptake is how often an empty site gains it for at least a second. Where the bound molecule stays that long, every collision is assumed to count, less any that a calculated saddle before that state turns back. Otherwise it's the collisions times the chance of its likeliest reaction that leaves its central atom there. It has a range where a product can fall back or carry that atom off, or where the whole molecule, if it ignored its neighbours, would fill most sites but leaves within a second, as the further step that uses that state up takes a second or no time. Where r²SCAN+rVV10 has a by-product leave within that second, its calculated exit is the further step, and gives no range. By our own criterion the inhibitor stays where a lone molecule takes the layer's form within 100 s at 100 Pa, and then can't return to the gas within a second. A form that loses an H to a metal, or an acidic one to a bare metallic nitride's N or a metal's adsorbed O (whose hop to the metal is assumed), stays instead unless it's over 0.2 eV uphill in free energy, with that H adsorbed or gone as H₂ at 0.1 Pa, and always where we lack the H's energy. The layer is then taken to be complete, unless heat removes one of its molecules, or takes one over the top of a scission on a metal (other than a β hydrogen's), within a second, which may only thin it, and the precursor then has no rate. Nor has it where a form that wouldn't last crosses such a top, or loses one of two fragments other than H, sooner than it returns to the gas. Otherwise, where no form stays the surface is taken to be clean, though a few molecules may still break there, and where only another form does, whose layer wasn't calculated, the precursor has no rate. A layer is full by our own cut-off on what a further molecule gains, and a missing molecule's site is as it was before the inhibitor came. Further bonds, cross-links and reactions of a molecule's leftover ligands are left out, and only a few sorts of loss were searched. A form that has given off a by-product is assumed not to return, though on a hydroxylated oxide it might, by taking a neighbouring OH's proton.", "the_inhibitor's_fate": {"Cu(111)": {"r²SCAN+rVV10": ["stays", "stays", "stays"], "rev-vdW-DF2": ["stays", "stays", "thins or decomposes"], "optB88-vdW": ["stays", "stays", "thins or decomposes"]}, "SiO₂": {"r²SCAN+rVV10": ["reacts too slowly to stay", "reacts too slowly to stay", "reacts too slowly to stay"], "rev-vdW-DF2": ["reacts too slowly to stay", "reacts too slowly to stay", "reacts too slowly to stay"], "optB88-vdW": ["reacts too slowly to stay", "reacts too slowly to stay", "reacts too slowly to stay"], "HSE06-D3(BJ)": ["reacts too slowly to stay", "reacts too slowly to stay", "reacts too slowly to stay"], "ωB97M-V": ["reacts too slowly to stay", "reacts too slowly to stay", "reacts too slowly to stay"]}}, "log10_of_the_precursor's_uptake_on_Cu(111)_over_that_on_SiO₂": {"without the inhibitor": {"r²SCAN+rVV10": ["-3.0 to 0.0", "-5.5 to 0.0", "-7.1 to 0.0"], "rev-vdW-DF2": ["-8.7 to 0.1", "-9.8 to 0.4", "-10.1 to 0.9"], "optB88-vdW": ["-8.1 to 0.0", "-9.6 to 0.0", "-10.5 to 0.0"], "spread": [5.7, 4.3, 3.4]}}, "at_250_C": {"the inhibitor": "By r²SCAN+rVV10, on Cu(111) the inhibitor stays, and on SiO₂ it reacts too slowly to stay.", "without the inhibitor": "By r²SCAN+rVV10, on Cu(111) the precursor is taken up by reacting (HfCl₄ → HfCl₃* + Cl*), at about 10^-1 s⁻¹, or at about 10^4 s⁻¹ if that product, which can fall back, is used up at once. On SiO₂ the precursor is taken up by reacting (O–H* + HfCl₄ → O–HfCl₃* + HCl), at about 10^4 s⁻¹. Its calculated uptake is left undecided between the two by all 3 methods."}}, "run_times": {"about": "Measured hours of all the calculations that this pair draws on, most of which other records share. A card is a GPU.", "programs": ["dft", "dft", "PET-MAD-S 1.6.0", "dft-python", "simple-dftd3 1.7"], "r²SCAN+rVV10": {"core_hours": 1266.68}, "rev-vdW-DF2": {"core_hours": 206.46}, "optB88-vdW": {"core_hours": 215.98}, "HSE06-D3(BJ)": {"core_hours": 0.25, "card_hours": 0.06}, "ωB97M-V": {"core_hours": 0.58, "card_hours": 0.11}, "searches, and other runs": {"core_hours": 609.59, "card_hours": 0.2}}}